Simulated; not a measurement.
{"formula": "Rh2TiSn", "space_group": "I4/mmm", "property": "relaxed structure and ground state", "method": {"name": "BEEF-vdW", "program": "VASP 6.6.1", "in_general": "The crystal is relaxed with density functional theory in VASP, a plane-wave PAW code, using BEEF-vdW, a nonlocal van der Waals functional that was trained on molecules, solids and surfaces, with spin. DFT starts from a learned potential's guess (PET-MAD or PET-OMat) where that lies near the starting structure, and from the starting structure too where the guess goes far. A few collinear magnetic orders are tried wherever a moment survives, and the relaxation keeps the starting symmetry unless such an order lowers it. All this is at 0 K, for perfectly ordered crystals, without zero-point energy, spin–orbit coupling or a Hubbard U. VASP gives the energies, forces and stresses, and our own optimiser moves the atoms and the cell, with the stress corrected for the finite cutoff."}, "values": {"volume_Å3_per_atom": 16.03, "density_g_per_cm3": 9.65, "formation_energy_eV_per_atom": -0.713, "band_gap_eV": 0.0, "magnetic_order": "none"}, "structure": {"cell": {"a": 4.168, "c": 7.383}, "sites": [["Rh", "4d", 0, 0.5, 0.25], ["Ti", "2a", 0, 0, 0], ["Sn", "2b", 0, 0, 0.5]], "relaxed_in": "BEEF-vdW", "starting_structure": "a calculated one from the Open Quantum Materials Database", "before_relaxation": {"space_group": "I4/mmm", "cell": {"a": 4.146, "c": 7.364}, "sites": [["Rh", "4d", 0, 0.5, 0.25], ["Ti", "2a", 0, 0, 0], ["Sn", "2b", 0, 0, 0.5]]}}, "notes_on_the_results": {"notes": ["Relaxed Rh₂TiSn: space group I4/mmm, 4 atoms in the primitive cell, 16.03 Å³ per atom, 9.65 g/cm³", "Neighbours: Rh has 4 Ti at 2.78 Å, 4 Sn at 2.78 Å and 4 Rh at 2.95 Å [cuboctahedron]. Ti has 8 Rh at 2.78 Å and 4 Sn at 2.95 Å [cuboctahedron]. Sn has 8 Rh at 2.78 Å and 4 Ti at 2.95 Å [cuboctahedron].", "Formation energy: −0.713 eV per atom, from fcc Rh (space group Fm-3m), hcp Ti (space group P6_3/mmc) and grey Sn (space group Fd-3m).", "Magnetism: no moments. No lower state came from starting with parallel spins.", "Band gap (BEEF-vdW): none, so it is a metal. The density of states at the Fermi level, averaged over about 0.1 eV, is 0.55 per eV per atom."]}, "run_times": {"this_calculation": ["The learned potential PET-MAD, first guess at the structure, which DFT may not use (4 atoms): 10 s on 4 vCPUs (Intel Xeon).", "VASP, BEEF-vdW single point, 3 runs (4 atoms, light settings): from 29 s (75 k-points, spin-polarised) to 50 s (432 k-points, spin-polarised) on 16 vCPUs, summing to 1.8 min.", "The learned potential PET-OMat, finite-difference Hessian to precondition DFT's relaxation, 2 runs (4 atoms): 7 to 8 s each on 4 vCPUs (Intel Xeon).", "VASP, BEEF-vdW relaxation, 2 runs (4 atoms, 4 steps): 2.1 min (7×7×7 k-mesh) and 5.5 min (2,025 k-points) on 16 vCPUs.", "VASP, BEEF-vdW single point with band energies (4 atoms, 800 k-points, bands at 199 k-points): 2.0 min on 16 vCPUs (AMD EPYC).", "Together these used 3.0 vCPU-hours."]}}